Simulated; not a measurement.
{"formula": "C12H24Cl2CuMn2N4O8", "space_group": "P-1", "property": "band gap", "method": {"name": "HSE06, without phonons or spin–orbit coupling", "program": "dft", "known_error": "In our tests on 44 magnetic insulators of 3d metals, HSE06 missed the measured gap, mostly an edge of absorption, by 0.7 eV on average, and was usually too wide."}, "notes": ["The least direct gap is taken within one spin.", "Excitations within a partly filled d shell can absorb light far below this gap.", "Coordinates of k are in the reciprocal axes of the conventional cell.", "The remaining notes are on the crystal's structure and ground state.", "r²SCAN+rVV10 can choose the wrong magnetic order, or give one to a crystal that really has none."], "caution": "The crystal's structure or ground state is in some doubt; see the notes after the results.", "values": {"band_gap_eV": 3.31, "gap_type": "indirect, but nearly direct", "valence_top_at": "zone-boundary point k = (0, 0.5, 0)", "conduction_bottom_at": "zone-boundary point k = (0.5, 0, −0.5)", "least_direct_gap_eV": 3.32, "least_direct_gap_at": "zone-boundary point k = (0, 0.5, 0)"}, "structure": {"cell": {"a": 6.536, "b": 8.215, "c": 10.777, "alpha": 110.88, "beta": 95.15, "gamma": 107.15}, "sites": [["N", "2i", 0.1315, 0.9479, 0.1514], ["N", "2i", 0.2323, 0.2529, 0.0599], ["H", "2i", 0.0399, 0.7133, 0.2069], ["H", "2i", 0.1016, 0.6721, 0.0439], ["H", "2i", 0.1089, 0.0298, 0.2427], ["H", "2i", 0.173, 0.0597, 0.5997], ["H", "2i", 0.2071, 0.3467, 0.1448], ["H", "2i", 0.2965, 0.9822, 0.1573], ["H", "2i", 0.302, 0.4567, 0.9736], ["H", "2i", 0.2937, 0.2307, 0.8698], ["H", "2i", 0.3114, 0.0411, 0.4663], ["H", "2i", 0.3828, 0.2452, 0.0845], ["H", "2i", 0.4369, 0.8568, 0.3092], ["H", "2i", 0.494, 0.3447, 0.7561], ["Cu", "1a", 0, 0, 0], ["Mn", "2i", 0.1134, 0.6405, 0.6374], ["C", "2i", 0.0234, 0.7478, 0.1183], ["C", "2i", 0.1995, 0.2714, 0.5274], ["C", "2i", 0.2169, 0.3075, 0.9441], ["C", "2i", 0.2936, 0.1404, 0.5598], ["C", "2i", 0.3097, 0.6561, 0.3903], ["C", "2i", 0.4895, 0.757, 0.3368], ["O", "2i", 0.0847, 0.2157, 0.409], ["O", "2i", 0.1589, 0.5104, 0.3049], ["O", "2i", 0.2348, 0.4272, 0.6218], ["O", "2i", 0.3176, 0.7244, 0.5159], ["Cl", "2i", 0.3139, 0.867, 0.8554]], "relaxed_in": "r²SCAN+rVV10", "starting_structure": "a measured one from the Crystallography Open Database"}, "ground_state": {"method": "r²SCAN+rVV10", "program": "dft", "energy_above_hull_meV_per_atom": 115, "band_gap_eV": 1.0, "magnetic_order": "ferrimagnetic", "kind_of_order_is_decided_in_this_method": false}, "notes_on_the_results": {"notes": ["Both edges belong to the minority spin.", "The remaining notes are on the crystal's structure and ground state.", "The magnetic order is undecided, since the lowest states are too close to rank with confidence."]}, "run_times": {"this_property": ["HSE06 single point with band energies (53 atoms, 18 k-points, bands at 7 k-points, spin-polarised): 2.0 min on 32 vCPUs (AMD EPYC)."]}}